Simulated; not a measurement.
{"formula": "CsK2BS3", "space_group": "Pmmn", "property": "orbital make-up of the electronic states", "method": {"name": "r²SCAN+rVV10, with Löwdin's projections of the states", "program": "our DFT code", "known_error": "In our tests on 61 crystals, our DFT code and VASP agreed within 0.05 eV on a centre and 1 point on a share nine times in ten, but another choice of orbitals often changes a share by 10 to 60% of itself, and typically moves a centre by 0.1 eV, or by 0.3 for an early metal's d and 0.7 for a metal's p."}, "notes": ["Our DFT code projects the states on free atoms' orbitals, made orthogonal by Löwdin's method, and our own script averages over energy, so counts and shares are approximate.", "A shell's centre is the mean energy of the middle 80% of its filled states, over all its element's atoms, and its marks are the means around their 10% and 90% points. Its count includes its share of the bonds, so a formally empty shell has one too.", "Energies are from the valence-band top, and states are counted down to −17 eV. A shell may have gaps between its marks, so its centre is a mean and needn't be a level. Weight in a distant band can pull a mark far out, and the centre too.", "The shares of the highest filled and the lowest empty state are means over any states that are degenerate with them. Those within 0.3 eV can differ, since a flatter band nearby can outweigh that state.", "The empty d shell of Cs isn't projected on, so the other atoms' shares take in part of that weight.", "These states are calculated without spin–orbit coupling, which would split Cs 5p.", "The remaining notes are on the crystal's structure and ground state.", "The gap in r²SCAN+rVV10 is typically 20 to 30% too narrow, by our tests."], "caution": "Some of these results are doubtful; see the notes after them.", "structure": {"origin_choice": 2, "cell": {"a": 7.397, "b": 7.825, "c": 7.376}, "sites": [["Cs", "2a", 0.25, 0.25, 0.0694], ["K", "4e", 0.25, 0.5273, 0.6141], ["B", "2b", 0.25, 0.75, 0.2014], ["S", "2b", 0.25, 0.75, 0.9552], ["S", "4f", 0.536, 0.25, 0.6723]], "relaxed_in": "r²SCAN+rVV10", "starting_structure": "a calculated one, made by putting other elements into a structure from the Materials Project or the Crystallography Open Database and relaxing it with the learned potential PET-OMat"}, "values": {"filled_shells": {"Cs 5p": {"electrons_per_atom": 6.0, "centre_eV": -8.37, "lower_mark_eV": -8.5, "upper_mark_eV": -8.2}, "K 3p": {"electrons_per_atom": 6.0, "centre_eV": -13.48, "lower_mark_eV": -13.8, "upper_mark_eV": -13.1}, "B 2p": {"electrons_per_atom": 2.3, "centre_eV": null, "lower_mark_eV": null, "upper_mark_eV": -2.9}, "S 3p": {"electrons_per_atom": 4.9, "centre_eV": -1.8, "lower_mark_eV": -4.5, "upper_mark_eV": -0.5}}, "shares_within_0.3_eV_of_the_valence_band_top_percent": {"S 3p": 96, "the rest": 4}, "shares_within_0.3_eV_of_the_conduction_band_bottom_percent": {"B 2p": 5, "S 3p": 3, "the rest": 92}, "shares_of_the_highest_filled_state_percent": {"S 3p": 98, "the rest": 2}, "shares_of_the_lowest_empty_state_percent": {"the rest": 100}}, "ground_state": {"method": "r²SCAN+rVV10", "program": "our DFT code", "energy_above_hull_meV_per_atom": 43, "magnetic_order": "none"}, "notes_on_the_results": {"notes": ["Part of B 2p lies far down, among the s bands, which pull its lower mark down to −11.8 eV, and can pull its centre too, which comes out at −6.00 eV, so neither is given as a value.", "The highest energy at which Cs 5p holds most of the states is −8.22 eV, and the next band begins 2.45 eV above that. The highest energy at which K 3p holds most of the states is −13.12 eV, with no empty range between that and the next filled states.", "The rest of the states lies in shells that aren't named, such as most elements' outer s, or in no orbital, as between the atoms. At the conduction-band bottom it is so large that the named shells are a poor description. Most metals' empty p shells aren't projected on, so their neighbours' counts and shares take in part of that weight."]}, "run_times": {"this_property": ["Our DFT code, r²SCAN+rVV10 single point with density of states (14 atoms, 4×4×4 k-mesh, 448-point k-mesh for the density of states): 44 s on 16 vCPUs (Intel Xeon)."]}}